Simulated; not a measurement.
{"formula": "Cu2As", "space_group": "P4/nmm", "property": "shifts of the vibrations at Γ with pressure", "method": {"name": "harmonic modes at Γ, from force constants by perturbation theory in r²SCAN, in cells with 2% less and more volume, with the shape and atoms relaxed", "program": "The DFT code, with our own scripts for the modes and their slopes", "known_error": "In our only test on a metal, Sb, the slope was nearly twice the measured one, while in 14 insulators without moments, half of 62 measured slopes, all under 10 cm⁻¹ per GPa, were met within 0.4."}, "notes": ["A Grüneisen parameter is −d ln ν/d ln V, and a slope is that times the frequency over the bulk modulus, both at zero pressure and 0 K.", "In our tests, two codes' Grüneisen parameters differed by up to 0.15 for lines above 170 cm⁻¹, and mostly by up to 0.4 for those from 90 to 150, and none under 90 was compared. For a line near 90 cm⁻¹ that pressure softens fast, they were −5.9 and −4.4.", "In our tests on 20 non-magnetic metals in r²SCAN, 1.5 times the k-points along each axis changed the highest line's Grüneisen parameter by 3% or less in 18, and by 10 and 14% in the other two.", "The k-points can move a metal's low modes far: in our tests a denser mesh raised one by half in one metal, and made a large imaginary one real in another."], "caution": "Some of these results are doubtful; see the notes after them.", "values": {"highest_mode_slope_cm-1_per_GPa": 3.8, "highest_mode_gruneisen_parameter": 1.97, "least_gruneisen_parameter_of_modes_from_50_cm-1": 1.7, "modes": [{"frequency_cm-1": 69, "symmetry": "Eg", "allowed_in": "Raman", "gruneisen_parameter": 2.9, "slope_cm-1_per_GPa": 1.7, "kinetic_energy_and_motion": "Cu 88%"}, {"frequency_cm-1": 109, "symmetry": "Eu", "allowed_in": "infrared", "gruneisen_parameter": 4.2, "slope_cm-1_per_GPa": 3.9, "kinetic_energy_and_motion": "Cu 85%; stretches Cu–As"}, {"frequency_cm-1": 114, "symmetry": "Eg", "allowed_in": "Raman", "gruneisen_parameter": 3.1, "slope_cm-1_per_GPa": 3.0, "kinetic_energy_and_motion": "As 64%, Cu 36%"}, {"frequency_cm-1": 130, "symmetry": "A1g", "allowed_in": "Raman", "gruneisen_parameter": 1.8, "slope_cm-1_per_GPa": 1.9, "kinetic_energy_and_motion": "Cu 73%, As 27%"}, {"frequency_cm-1": 144, "symmetry": "B1g", "allowed_in": "Raman", "gruneisen_parameter": 1.8, "slope_cm-1_per_GPa": 2.2, "kinetic_energy_and_motion": "Cu 100%"}, {"frequency_cm-1": 155, "symmetry": "Eu", "allowed_in": "infrared", "gruneisen_parameter": 1.7, "slope_cm-1_per_GPa": 2.3, "kinetic_energy_and_motion": "Cu 52%, As 48%; stretches Cu–As"}, {"frequency_cm-1": 190, "symmetry": "A2u", "allowed_in": "infrared", "gruneisen_parameter": 2.46, "slope_cm-1_per_GPa": 3.9, "kinetic_energy_and_motion": "Cu 90%"}, {"frequency_cm-1": 196, "symmetry": "Eg", "allowed_in": "Raman", "gruneisen_parameter": 2.42, "slope_cm-1_per_GPa": 4.0, "kinetic_energy_and_motion": "Cu 76%, As 24%; stretches Cu–As"}, {"frequency_cm-1": 211, "symmetry": "A2u", "allowed_in": "infrared", "gruneisen_parameter": 1.83, "slope_cm-1_per_GPa": 3.2, "kinetic_energy_and_motion": "As 53%, Cu 47%; stretches Cu–As"}, {"frequency_cm-1": 230, "symmetry": "A1g", "allowed_in": "Raman", "gruneisen_parameter": 1.97, "slope_cm-1_per_GPa": 3.8, "kinetic_energy_and_motion": "As 73%, Cu 27%; stretches Cu–As"}], "bulk_modulus_GPa": 119, "percent_change_of_axes_for_1_percent_of_volume": {"a": 0.4, "c": 0.19}}, "structure": {"origin_choice": 2, "cell": {"a": 3.785, "c": 5.855}, "sites": [["Cu", "2a", 0.75, 0.25, 0], ["Cu", "2c", 0.25, 0.25, 0.3007], ["As", "2c", 0.25, 0.25, 0.7145]], "relaxed_in": "r²SCAN", "starting_structure": "a measured one from the Crystallography Open Database"}, "ground_state": {"method": "r²SCAN", "program": "dft", "energy_above_hull_meV_per_atom": 16, "magnetic_order": "none"}, "notes_on_the_results": {"notes": ["If it's really a metal, free electrons largely hide the infrared lines.", "A separate calculation of its harmonic spectrum, by frozen waves, found no imaginary mode at its own wavevectors."]}, "run_times": {"this_property": ["r²SCAN relaxation in a fixed cell, 5 runs (6 atoms, 972 k-points): from 7 s (4 steps) to 18 s (2 steps) on 16 vCPUs, summing to 49 s.", "r²SCAN DFPT Γ-point phonons with their ground state, 3 runs (6 atoms, 972 k-points): 4.1 to 6.6 min each on 16 vCPUs (Intel Xeon), summing to 17 min.", "Together these used 4.7 vCPU-hours."]}}